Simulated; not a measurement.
{"formula": "Li2GaH5", "space_group": "I4_1/amd", "property": "relaxed structure and formation energy", "method": {"name": "r²SCAN", "program": "dft", "known_error": "On compounds other than oxides and halides in our tests, it missed measured formation enthalpies by 0.06 eV per atom and volumes by 1.6% on average. Its competing phases and elements may have used any of our builds. Put on one zero, their energies agreed within 0.13 meV per atom in nine of ten, but about one magnetic run in fifty ended in another state."}, "notes": ["A learned potential took the relaxation's first steps, and DFT finished it. No distortion of lower symmetry was looked for, except any that an order of spins or orbitals brings, so the crystal may be unstable against one.", "The hull is built from a list of measured and predicted phases of these elements, in the same method. Most of those were relaxed by a learned potential and then loosely by DFT, which in a few left the potential's cell as it was.", "The formation energy leaves out zero-point energy, which matters with so much hydrogen.", "A label such as H1 counts that element's sites, in the structure's order.", "The formation energy is relative to bcc Li, α-Ga and H₂ molecules.", "Our list of phases has no other structure of this formula, so none was compared.", "The gap in r²SCAN is typically 20 to 30% too narrow, by our tests."], "structure": {"origin_choice": 2, "cell": {"a": 5.344, "c": 11.648}, "sites": [["Li", "8c", 0, 0, 0], ["Ga", "4b", 0, 0.25, 0.375], ["H", "4a", 0, 0.75, 0.125], ["H", "16h", 0, 0.0075, 0.2974]], "relaxed_in": "r²SCAN", "before_relaxation": {"source": "a calculated one from the Alexandria database", "space_group": "I4_1/amd", "origin_choice": 2, "cell": {"a": 5.324, "c": 11.575}, "sites": [["Li", "8c", 0, 0, 0], ["Ga", "4b", 0, 0.25, 0.375], ["H", "4a", 0, 0.75, 0.125], ["H", "16h", 0, 0.0051, 0.296]]}}, "values": {"formation_energy_eV_per_atom": -0.207, "energy_above_hull_meV_per_atom": 31, "cohesive_energy_eV_per_atom": 2.42, "band_gap_eV": 4.0, "gap_is_direct": false, "least_direct_gap_eV": 4.18, "density_g_per_cm3": 1.77, "volume_Å3_per_atom": 10.39, "magnetic_order": "none", "dimensions_of_bonding": 3, "is_polar": false, "nearest_neighbours_Å": {"Ga–H": 1.58, "Li–H": 1.98}, "neighbours": {"Li": "6 H (2 at 1.98 and 4 at 2.00 Å) [LiH₆ octahedron, angles 76 to 104°]", "Ga": "4 H at 1.58 Å [GaH₄ tetrahedron]", "H1": "4 Li at 1.98 Å", "H2": "1 Ga at 1.58 Å and 2 Li at 2.00 Å"}, "shortest_distances_of_other_pairs_Å": {"Li–Li": 2.67, "Li–Ga": 3.32, "Ga–Ga": 3.95}, "lowest_mixture_of_other_formulas": [{"formula": "LiH", "space_group": "Fm-3m", "share_of_atoms": 0.429, "formation_energy_eV_per_atom": -0.468, "structure_is_from": "the Materials Project"}, {"formula": "H2", "share_of_atoms": 0.411}, {"formula": "Li2Ga7", "space_group": "Cm", "share_of_atoms": 0.161, "formation_energy_eV_per_atom": -0.233, "structure_is_from": "the Materials Project"}], "energy_above_that_mixture_meV_per_atom": 31}, "notes_on_the_results": {"notes": ["Through its 6 H, Li shares faces with 2 Li, and corners with 4 Li (Li–H–Li 123°) and 4 Ga. Through its 4 H, Ga shares corners with 8 Li.", "No moments survive from a start with parallel spins.", "The band gap is indirect, from the zone-boundary point k = (0.5, 0, 0.5) to Γ. The least direct gap lies at the zone-boundary point k = (0.5, 0, 0.5). Here k is in the reciprocal axes of the conventional cell."]}, "run_times": {"relaxation_and_ground_state": ["The learned potential PET-MAD, first guess at the structure, which DFT may not use (16 atoms): 15 s on 4 vCPUs (Intel Xeon).", "r²SCAN single point, 2 runs (16 atoms): 7 s (75 k-points, spin-polarised) and 8 s (245 k-points) on 4 vCPUs (Intel Xeon).", "r²SCAN relaxation (16 atoms, 75 k-points, 5 steps): 10 s on 4 vCPUs (Intel Xeon).", "r²SCAN single point with band energies, 3 runs (16 atoms, 75 k-points): from 6 s (bands at 20 k-points) to 13 s (bands at 62 k-points) on 4 vCPUs (Intel Xeon), summing to 29 s.", "Together these used 4.6 vCPU-minutes."]}}